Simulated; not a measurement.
{"formula": "Mg4RhPd2", "space_group": "Cmmm", "property": "electric field gradients and quadrupole couplings", "method": {"name": "r²SCAN", "program": "our DFT code", "known_error": "In our tests on 74 crystals, 83 quadrupole couplings of various elements lay typically 10% from the measured ones, and within 25% four times in five, though small ones can be far off."}, "notes": ["The gradients are for atoms at rest. Vzz is the tensor's principal value of largest size. A coupling is the size of eQVzz/h, for the isotope's tabulated quadrupole moment Q (Stone, IAEA, INDC(NDS)-0833, 2021). A site's number counts its element's sites in the structure's order.", "The gradient at Pd is what is left of large parts that cancel. In our repeats of gradients over 0.3 × 10²¹ V/m² that passed our other checks, our DFT code's and VASP's sizes differed by over a quarter at 3 of 36 sites of Pd and 12 of 55 of Pt."], "caution": "Some of these results are doubtful; see the notes after them.", "values": {"sites": {"Mg1": {"Vzz_1e21_V_per_m2": 2.31, "asymmetry": 0.23, "Vzz_axis": "at 72° to its shortest bond (to Rh)", "isotope": "25Mg", "quadrupole_coupling_size_MHz": 11.1, "highest_NQR_line_MHz": 3.3}, "Mg2": {"Vzz_1e21_V_per_m2": -1.0, "asymmetry": 0.91, "Vzz_axis": "along b", "isotope": "25Mg", "quadrupole_coupling_size_MHz": 4.8, "highest_NQR_line_MHz": 1.29}, "Rh": {"Vzz_1e21_V_per_m2": 4.43, "asymmetry": 0.49}, "Pd": {"Vzz_1e21_V_per_m2": 2.65, "asymmetry": 0.28, "isotope": "105Pd", "quadrupole_coupling_size_MHz": 42.3, "highest_NQR_line_MHz": 12.5}}}, "structure": {"cell": {"a": 6.202, "b": 8.839, "c": 4.445}, "sites": [["Mg", "4e", 0.25, 0.25, 0], ["Mg", "4h", 0.257, 0, 0.5], ["Rh", "2a", 0, 0, 0], ["Pd", "4j", 0, 0.2397, 0.5]], "relaxed_in": "r²SCAN", "starting_structure": "a calculated one from the Alexandria database"}, "ground_state": {"method": "r²SCAN", "program": "our DFT code", "energy_above_hull_meV_per_atom": 72, "magnetic_order": "none"}, "notes_on_the_results": {"notes": ["At Rh and Pd, a coarser mesh of k-points may change the gradient by up to a quarter, or by 0.04 × 10²¹ V/m² where it is small.", "Where the asymmetry is near 1, Vzz's sign and axis say little."]}, "run_times": {"this_property": ["Our DFT code, r²SCAN single point with electric field gradients, 2 runs (7 atoms): 9 s (1,400 k-points) and 17 s (3,042 k-points) on 16 vCPUs (AMD EPYC)."]}}